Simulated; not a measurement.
{"material": "amorphous SiO₂/largely crystalline HfO₂ with an oxide layer of 75% Lu and 25% Ho", "family": "dipole layers between amorphous silica and largely crystalline hafnia", "design": {"dopant": "Ho", "codopant": "Lu", "share": 75}, "added_cations_1e14_per_cm2": {"Ho": 1.81, "Lu": 5.44}, "method": "Learned potentials made this structure. NEP89 quenched the two films, and PET-MAD relaxed them, and then, with every mass set to 25 u, melted the middle of the stack at 5000 K, held it at 3200 K for 4.5 ps, cooled it to 1400 K in 9 ps and then to 100 K, and relaxed it. r²SCAN in our DFT code at 500 eV (PAW, Γ point, dipole correction) then relaxed it for up to 12 steps, towards 0.12 eV/Å. Atoms tagged 0 stayed where the potentials put them, and those tagged 2 moved as one body. The undoped stacks' and crystalline oxides' values were calculated beforehand in our DFT code, with the same PAW files. A threshold shift is the vacuum step of a blank, which is the same stack with a layer of HfO₂, less this stack's. The learned potential is poor for open 4f shells, so it melted Y in place of Ho, and only the DFT relaxation tells the two apart. There Ho is trivalent, with its 4f electrons held in the core, so their levels are left out of the gap.", "check_against_measurements": "This method missed its check: for six elements, differences between mean shifts were 0.32 V off, where 0.25 was allowed and predicting no change gives 0.44. That supports a large change's direction, and not its size. The other quantities are unchecked. No measured shift was compared for Ho. No measured shift was compared for Lu.", "limits": "There is no silicon channel, gate metal or fixed charge, and the layer was put at the interface by hand. The potentials have no explicit long-range electrostatics. PET-MAD's energies favour large dipoles more than r²SCAN's do, so it probably exaggerates differences between layers. The slab's free faces can set its gap. The melt's height is fixed by an assumed volume for each oxide, which the added thickness mostly repeats.", "note": "This is one small glass. Its step scatters from glass to glass by 0.6 to 1.2 V, depending on the layer, so only the mean of many is a prediction. A state's shares are as our DFT code divides it among the atoms, and another division would give other shares.", "caution": "Some of these results are doubtful; see the notes after them.", "zero_of_the_shifts": "The blank only adds HfO₂ to HfO₂, which should shift nothing, yet its vacuum step lies 0.26 ± 0.05 V from that of the stack with no layer, for an unknown cause. So the zero of these shifts is unsure by about that much, and those from the blank were mostly more negative than the measured ones. This layer's mean shift is negative from the blank and positive from the stack with no layer, so the calculation doesn't show which way it moves a threshold.", "threshold_shift_of_all_cells_V": {"mean": -0.136, "standard_error": 0.077, "cells": 128, "mean_from_the_stack_with_no_layer": 0.129}, "r2SCAN": {"vacuum_step_hafnia_less_silica_eV": -1.042, "slab_gap_eV": 3.862, "highest_filled_state_shares": {"O": 0.92, "Si": 0.0, "Hf": 0.04, "Lu": 0.03, "Ho": 0.01}, "lowest_empty_state_shares": {"O": 0.41, "Si": 0.0, "Hf": 0.59, "Lu": 0.0, "Ho": 0.0}, "threshold_shift_V": -0.813, "largest_force_left_eV_per_angstrom": 0.118, "dopants": {"Ho": {"effective_coordination_number": 4.55, "oxygen_bond_angstrom": 2.213, "share_of_its_oxygens_on_Si": 0.3, "share_of_its_oxygens_on_Hf": 0.7}, "Lu": {"effective_coordination_number": 4.83, "oxygen_bond_angstrom": 2.197, "share_of_its_oxygens_on_Si": 0.67, "share_of_its_oxygens_on_Hf": 0.42}}, "Si_O_Si_bridges": 38, "oxygens_on_one_Si": 20, "O_O_bonds": 0}, "structure_from_the_learned_potentials": {"cell_angstrom": [10.5, 10.5, 29.0], "elements": "O O O O O O O O O O Si O O Si O Si O Si Si Si O O Si O Si Si O O O O O O O O O Si Si Si Si O O O O Si Si Si Si O O O O O O Si O Si Si Si O Si Si O O O Si O O O O O O O Hf O O Hf O O O Hf Hf O Hf O Hf Hf Hf Hf O Hf O O Hf O O O Hf Hf Hf O O O O O O O O O O O O Hf Hf O Hf Hf O O O Hf O O Hf O O O O O Hf O O O O O O Hf O O Hf O O O O Hf Lu O O Lu Lu O Lu O O Ho O Lu Lu O O O Ho O O O", "tags": "00000010100110011001011100111000000101111111001101010010101110101011111111121122221111221121212211222221111222121122121111112121212212212211222211111111111111111111", "positions_angstrom": [[5.554, 1.892, 6.187], [6.562, 4.452, 5.679], [10.26, 9.547, 7.625], [0.335, 1.472, 8.743], [4.855, 10.169, 7.552], [3.696, 0.195, 5.211], [0.793, 5.139, 12.747], [0.95, 10.071, 5.298], [1.972, 7.647, 17.346], [6.982, 8.707, 7.653], [5.445, 3.518, 6.482], [5.17, 7.1, 14.882], [2.048, 1.444, 12.661], [2.313, 3.588, 6.115], [0.058, 5.784, 7.89], [3.657, 6.981, 9.552], [4.72, 7.747, 20.212], [0.138, 5.9, 6.276], [1.889, 1.726, 8.347], [8.339, 1.231, 13.412], [4.656, 7.613, 8.457], [2.502, 6.443, 8.552], [6.028, 8.398, 14.397], [7.831, 3.461, 9.375], [2.177, 0.62, 5.671], [10.296, 10.442, 8.953], [9.305, 4.977, 11.047], [0.429, 2.885, 11.259], [9.929, 0.859, 13.219], [8.821, 9.131, 5.594], [3.919, 3.954, 6.024], [5.776, 3.847, 8.071], [0.394, 7.495, 5.926], [2.238, 0.575, 7.28], [6.264, 9.827, 5.411], [4.537, 2.902, 17.595], [7.304, 8.705, 6.039], [2.082, 2.262, 11.311], [1.02, 6.147, 9.096], [3.375, 5.59, 12.987], [8.903, 0.22, 9.688], [6.882, 5.707, 10.197], [0.891, 9.832, 10.038], [4.088, 4.724, 11.773], [7.601, 5.665, 6.122], [6.919, 4.729, 8.875], [1.366, 8.487, 10.806], [7.857, 1.063, 14.925], [7.612, 5.646, 7.744], [2.955, 8.07, 10.578], [9.173, 5.46, 5.675], [4.303, 4.208, 16.701], [2.057, 3.175, 7.663], [10.387, 9.056, 6.082], [1.13, 8.506, 12.412], [5.102, 0.3, 6.068], [8.012, 5.945, 11.378], [5.566, 8.991, 8.417], [4.234, 5.783, 10.526], [6.826, 3.884, 13.175], [0.313, 4.545, 11.347], [7.103, 7.134, 5.584], [9.864, 9.156, 15.199], [1.957, 2.213, 5.249], [2.001, 5.133, 13.852], [1.336, 4.87, 5.765], [5.785, 9.432, 9.918], [7.812, 2.604, 12.541], [3.018, 3.574, 11.462], [1.218, 4.906, 10.085], [2.542, 1.684, 9.848], [0.478, 7.347, 10.03], [0.868, 2.005, 14.367], [9.675, 2.981, 14.842], [1.944, 6.396, 14.849], [1.262, 7.25, 22.256], [7.731, 1.215, 17.454], [3.095, 9.259, 15.397], [8.262, 5.885, 23.732], [10.012, 4.586, 23.361], [4.764, 2.001, 22.259], [4.764, 5.882, 23.728], [9.76, 9.016, 19.822], [8.161, 2.287, 20.16], [8.562, 6.112, 18.047], [4.437, 9.839, 16.81], [6.51, 9.834, 23.358], [6.515, 4.589, 23.359], [4.765, 4.242, 20.553], [6.802, 1.021, 19.246], [6.511, 8.362, 21.966], [1.231, 1.914, 20.146], [1.261, 2.0, 22.261], [1.175, 8.002, 20.103], [1.261, 8.69, 23.782], [8.26, 0.632, 23.736], [8.221, 2.892, 16.17], [3.003, 1.066, 19.608], [10.01, 9.836, 23.359], [3.013, 3.111, 21.975], [10.012, 3.112, 21.973], [8.259, 8.691, 23.779], [4.766, 3.442, 23.786], [8.49, 7.448, 19.936], [2.883, 9.958, 18.451], [6.385, 6.013, 18.884], [5.987, 3.054, 18.429], [4.759, 0.632, 23.731], [10.012, 8.361, 21.969], [3.012, 8.363, 21.969], [5.426, 3.977, 12.291], [8.262, 7.25, 22.254], [2.97, 7.872, 19.023], [6.01, 9.539, 15.581], [4.761, 7.25, 22.255], [3.013, 4.586, 23.361], [6.728, 3.596, 14.719], [1.263, 5.881, 23.73], [7.531, 7.832, 17.408], [6.607, 4.348, 19.96], [7.893, 9.863, 19.777], [10.009, 9.56, 17.987], [2.897, 4.509, 20.035], [8.642, 4.743, 19.594], [8.263, 3.443, 23.786], [9.724, 3.062, 17.587], [10.009, 5.833, 21.774], [10.199, 6.237, 17.122], [8.262, 1.999, 22.261], [4.848, 1.429, 20.172], [1.261, 3.439, 23.789], [3.004, 0.584, 21.775], [3.217, 5.868, 18.716], [3.012, 5.835, 21.775], [10.008, 0.583, 21.776], [6.426, 8.195, 19.17], [4.762, 8.69, 23.782], [6.509, 0.584, 21.775], [10.016, 3.243, 19.445], [7.823, 0.062, 12.38], [1.259, 0.631, 23.733], [6.514, 5.834, 21.772], [6.515, 3.112, 21.972], [3.01, 9.837, 23.36], [9.542, 9.035, 13.187], [4.72, 7.927, 17.642], [3.238, 2.906, 18.67], [3.199, 7.918, 13.817], [1.042, 9.398, 16.46], [1.003, 4.558, 19.307], [8.837, 2.147, 10.49], [7.506, 5.31, 12.787], [4.45, 1.392, 17.027], [1.625, 5.539, 17.034], [8.321, 7.515, 11.522], [8.169, 9.792, 16.432], [6.722, 8.988, 11.642], [1.968, 3.764, 14.663], [7.63, 4.848, 16.804], [7.553, 8.336, 13.92], [5.619, 5.928, 16.701], [5.116, 8.775, 13.055], [5.787, 9.975, 18.425], [1.251, 0.913, 15.839]]}, "structure_after_r2SCAN": {"cell_angstrom": [10.5, 10.5, 29.0], "elements": "O O O O O O O O O O Si O O Si O Si O Si Si Si O O Si O Si Si O O O O O O O O O Si Si Si Si O O O O Si Si Si Si O O O O O O Si O Si Si Si O Si Si O O O Si O O O O O O O Hf O O Hf O O O Hf Hf O Hf O Hf Hf Hf Hf O Hf O O Hf O O O Hf Hf Hf O O O O O O O O O O O O Hf Hf O Hf Hf O O O Hf O O Hf O O O O O Hf O O O O O O Hf O O Hf O O O O Hf Lu O O Lu Lu O Lu O O Ho O Lu Lu O O O Ho O O O", "tags": "00000010100110011001011100111000000101111111001101010010101110101011111111121122221111221121212211222221111222121122121111112121212212212211222211111111111111111111", "positions_angstrom": [[5.554, 1.892, 6.187], [6.562, 4.452, 5.679], [10.26, 9.547, 7.625], [0.335, 1.472, 8.743], [4.855, 10.169, 7.552], [3.696, 0.195, 5.211], [0.788, 5.248, 12.655], [0.95, 10.071, 5.298], [1.697, 7.751, 17.168], [6.982, 8.707, 7.653], [5.445, 3.518, 6.482], [5.069, 7.219, 14.749], [1.998, 1.474, 12.65], [2.313, 3.588, 6.115], [0.058, 5.784, 7.89], [3.629, 6.998, 9.514], [4.465, 7.864, 19.992], [0.138, 5.9, 6.276], [1.889, 1.726, 8.347], [8.295, 1.324, 13.287], [4.656, 7.613, 8.457], [2.47, 6.536, 8.485], [5.908, 8.527, 14.292], [7.839, 3.474, 9.372], [2.177, 0.62, 5.671], [10.296, 10.442, 8.953], [9.334, 5.078, 10.946], [0.43, 2.943, 11.224], [9.878, 0.949, 13.075], [8.821, 9.131, 5.594], [3.919, 3.954, 6.024], [5.776, 3.847, 8.071], [0.394, 7.495, 5.926], [2.238, 0.575, 7.28], [6.264, 9.827, 5.411], [4.288, 3.061, 17.367], [7.304, 8.705, 6.039], [2.064, 2.278, 11.295], [1.021, 6.184, 9.07], [3.38, 5.607, 12.913], [8.887, 0.188, 9.649], [6.878, 5.747, 10.167], [0.905, 9.857, 10.024], [4.063, 4.741, 11.689], [7.601, 5.665, 6.122], [6.919, 4.729, 8.875], [1.355, 8.501, 10.772], [7.768, 1.114, 14.769], [7.612, 5.646, 7.744], [2.939, 8.073, 10.571], [9.173, 5.46, 5.675], [4.07, 4.342, 16.44], [2.057, 3.175, 7.663], [10.387, 9.056, 6.082], [1.11, 8.548, 12.373], [5.102, 0.3, 6.068], [8.03, 6.003, 11.32], [5.566, 8.991, 8.417], [4.192, 5.772, 10.43], [6.797, 3.942, 13.03], [0.32, 4.602, 11.277], [7.103, 7.134, 5.584], [9.764, 9.28, 15.063], [1.957, 2.213, 5.249], [1.991, 5.212, 13.762], [1.336, 4.87, 5.765], [5.723, 9.491, 9.897], [7.787, 2.688, 12.414], [3.004, 3.576, 11.438], [1.273, 4.944, 10.042], [2.537, 1.68, 9.844], [0.459, 7.375, 10.004], [0.748, 2.124, 14.278], [9.501, 3.059, 14.668], [1.926, 6.49, 14.731], [0.989, 7.392, 22.018], [7.45, 1.327, 17.253], [2.891, 9.402, 15.23], [7.989, 6.027, 23.493], [9.74, 4.727, 23.122], [4.492, 2.143, 22.021], [4.492, 6.024, 23.49], [9.49, 9.182, 19.638], [7.892, 2.433, 19.937], [8.322, 6.243, 17.816], [4.246, 9.982, 16.624], [6.238, 9.976, 23.12], [6.242, 4.731, 23.12], [4.509, 4.37, 20.348], [6.52, 1.173, 19.022], [6.238, 8.503, 21.728], [0.968, 2.051, 19.908], [0.988, 2.141, 22.022], [0.916, 8.137, 19.885], [0.988, 8.832, 23.543], [7.987, 0.774, 23.497], [8.015, 2.995, 15.994], [2.738, 1.229, 19.339], [9.737, 9.978, 23.121], [2.74, 3.253, 21.736], [9.74, 3.253, 21.734], [7.986, 8.833, 23.54], [4.493, 3.584, 23.547], [8.228, 7.602, 19.733], [2.614, 10.083, 18.224], [6.134, 6.162, 18.682], [5.726, 3.224, 18.211], [4.486, 0.774, 23.492], [9.74, 8.503, 21.73], [2.739, 8.504, 21.73], [5.441, 4.031, 12.11], [7.989, 7.391, 22.015], [2.722, 8.008, 18.813], [5.84, 9.686, 15.448], [4.488, 7.392, 22.016], [2.74, 4.727, 23.123], [6.571, 3.605, 14.547], [0.99, 6.023, 23.491], [7.293, 7.973, 17.214], [6.352, 4.499, 19.748], [7.638, 10.019, 19.543], [9.775, 9.71, 17.804], [2.655, 4.663, 19.808], [8.388, 4.892, 19.375], [7.99, 3.584, 23.547], [9.477, 3.16, 17.419], [9.737, 5.975, 21.535], [9.954, 6.295, 16.885], [7.99, 2.141, 22.022], [4.56, 1.599, 19.942], [0.989, 3.581, 23.55], [2.732, 0.726, 21.536], [2.996, 6.0, 18.479], [2.739, 5.976, 21.536], [9.735, 0.725, 21.537], [6.185, 8.332, 18.977], [4.489, 8.832, 23.544], [6.236, 0.726, 21.536], [9.765, 3.4, 19.261], [7.79, 0.172, 12.223], [0.986, 0.773, 23.495], [6.241, 5.976, 21.533], [6.242, 3.254, 21.733], [2.738, 9.979, 23.121], [9.494, 9.121, 13.076], [4.474, 8.065, 17.434], [2.977, 3.082, 18.426], [3.076, 8.063, 13.668], [0.891, 9.575, 16.346], [0.76, 4.696, 19.099], [8.862, 2.128, 10.453], [7.525, 5.362, 12.724], [4.218, 1.532, 16.85], [1.403, 5.667, 16.841], [8.332, 7.576, 11.478], [8.019, 9.903, 16.259], [6.694, 9.041, 11.591], [1.838, 3.863, 14.592], [7.369, 4.969, 16.61], [7.445, 8.48, 13.842], [5.35, 6.056, 16.569], [5.021, 8.913, 12.941], [5.473, 10.109, 18.31], [1.08, 1.118, 15.812]]}, "notes_on_the_results": {"known_limit": "Where our DFT code holds a lanthanide's 4f shell in the core, it uses pslibrary's PAW files with an added f projector. That projector was set by agreement with VASP, so a repeat in VASP isn't wholly independent. "}, "run_times": ["melt and quench of 2 cells with the learned potential PET-MAD, 64 runs (164 atoms): 2,231 to 6,120 s each on 4 vCPUs (AMD EPYC, Intel Xeon).", "r²SCAN relaxation in our DFT code, 128 runs (164 atoms): 119 to 1,340 s each on 16 vCPUs (AMD EPYC, Intel Xeon).", "HSE06 single point in our DFT code, 4 runs (164 atoms): 562 to 1,025 s each on 16 vCPUs (AMD EPYC, Intel Xeon)."]}